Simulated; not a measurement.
{"formula": "Ba7SrPt3", "space_group": "Cm", "property": "one free layer's structure and bands, and the energy to peel it off the crystal", "method": {"name": "r²SCAN+rVV10", "program": "dft", "known_error": "In our tests its exfoliation energies lay within the wide scatter of measurements for three crystals and 35% under the one measurement for a fourth, and of gapless layers only graphene has been compared, whose work function it put 0.3 eV too low."}, "notes": ["The layer is polar, so its work functions are for its lower face and then its upper one, by the heights in its structure.", "The layer's values leave out spin–orbit coupling.", "The layer was relaxed with about 14 Å of vacuum between its images, keeping its symmetry, and wasn't tested for distortions or unstable vibrations. Its cell is converged to about 0.3% by its stress, with any steps made between relaxations in fixed cells.", "The space group and the ground state are the bulk crystal's, as are the sizes of the errors in the later notes, though their warnings about the method hold for the layer too."], "caution": "Some of these results are doubtful; see the notes after them.", "values": {"exfoliation_energy_meV_per_Å2": 33.4, "exfoliation_energy_meV_per_atom": 214, "exfoliation_energy_from_a_better_stacking_meV_per_Å2": 34.0, "layer_band_gap_eV": 0.0, "layer_states_at_fermi_level_per_eV_per_atom": 0.78, "layer_work_function_eV": [2.5, 2.53], "layer_step_in_vacuum_level_eV": 0.03, "layer_magnetic_order": "none", "layer_thickness_between_outermost_nuclei_Å": 3.37, "layer_strain_when_freed_percent": {"least": 0.9, "greatest": 1.4}, "layer_spacing_in_the_crystal_Å": 7.44, "shortest_contact_between_layers_Å": 4.72}, "structure": {"free_layer": {"layer_group_in_its_standard_setting": "p3m1", "cell": {"a": 9.115, "b": 9.115, "gamma": 120.0}, "columns": ["element", "x", "y", "height_Å"], "atoms": [["Ba", 0.3333, 0.6667, -1.683], ["Ba", 0.3474, 0.1737, -1.668], ["Ba", 0.8263, 0.1737, -1.668], ["Ba", 0.8263, 0.6526, -1.668], ["Ba", 0.1737, 0.3475, 1.683], ["Ba", 0.1737, 0.8263, 1.683], ["Ba", 0.6525, 0.8263, 1.683], ["Sr", 0.6667, 0.3333, 1.536], ["Pt", 0.5001, 0.0001, 0.005], ["Pt", 0.5001, 0.4999, 0.005], ["Pt", 0.9999, 0.4999, 0.005]], "relaxed_in": "r²SCAN+rVV10"}, "bulk_crystal": {"cell": {"a": 14.873, "b": 9.038, "c": 10.727, "beta": 133.48}, "sites": [["Ba", "2a", 0, 0, 0], ["Ba", "2a", 0.0675, 0, 0.673], ["Ba", "2a", 0.4992, 0, 0.9914], ["Ba", "4b", 0.2526, 0.2419, 0.507], ["Ba", "4b", 0.3122, 0.2404, 0.1603], ["Sr", "2a", 0.5564, 0, 0.6633], ["Pt", "2a", 0.2824, 0, 0.3343], ["Pt", "4b", 0.0325, 0.2507, 0.8316]], "relaxed_in": "r²SCAN+rVV10", "starting_structure": "a calculated one from the Alexandria database"}}, "ground_state": {"method": "r²SCAN+rVV10", "program": "dft", "energy_above_hull_meV_per_atom": 11, "magnetic_order": "none"}, "notes_on_the_results": {"notes": ["Those differ slightly, which adds to the error of any difference between the runs, and can by itself fail a check.", "By an estimate from runs of rigid layers, the crystal would gain 0.5 meV/Å² by sliding its layers to another stacking.", "The shortest contact between the crystal's layers is Ba–Ba, which may be partly a chemical bond, unlike those in the van der Waals crystals of our tests."]}, "run_times": {"this_property": ["r²SCAN+rVV10 single point, 9 runs (11 atoms, 324 k-points): 36 to 58 s each on 16 vCPUs (AMD EPYC), summing to 7.9 min.", "r²SCAN+rVV10 single point, 3 runs (11 atoms, 36 k-points, cell with vacuum): from 43 s to 7.0 min (spin-polarised) on 16 vCPUs (AMD EPYC), summing to 13 min.", "r²SCAN+rVV10 single point (11 atoms, 36 k-points, cell with vacuum): 1.7 min on 4 vCPUs (AMD EPYC).", "r²SCAN+rVV10 relaxation in a fixed cell, 4 runs (11 atoms, 36 k-points, cell with vacuum): from 2.0 min (4 steps) to 2.5 min (5 steps) on 16 vCPUs (AMD EPYC), summing to 8.7 min.", "r²SCAN+rVV10 single point with band energies (11 atoms, 36 k-points, bands at 51 k-points, cell with vacuum): 78 s on 16 vCPUs (AMD EPYC).", "Together these used 8.3 vCPU-hours."]}}